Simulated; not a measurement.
{"formula": "C18H6Mg3O12", "space_group": "R-3", "property": "Seebeck coefficient against doping and temperature", "of": {"carriers": "electrons"}, "method": {"name": "Boltzmann equation at a constant relaxation time, on r²SCAN's bands with spin–orbit coupling and without rVV10", "program": "The DFT code and BoltzTraP2 26.3.1", "known_error": "In our only tests with gaps over 1 eV in r²SCAN, on three oxides and TiCoSb, whose gaps reach 2.2 eV, it fell short of all 14 measured coefficients, typically by a third."}, "notes": ["BoltzTraP2 interpolated the bands from 300 k-points that symmetry leaves distinct, and misses further points near the edges by about 1 meV.", "Each mass is that of one parabolic band with as many electrons and the same conductivity or Seebeck coefficient.", "The values without an axis are for grains of all orientations side by side.", "While one sign of carrier conducts, the coefficient depends on how the relaxation time changes with energy, and not on its length. The second set of values has scattering in proportion to the density of states, which in doped crystals missed measurements by more, nearly always falling short, and sometimes had the wrong sign.", "Doping only moves the Fermi level in the static crystal's bands, which is crude at 10²¹ per cm³. Phonon drag and polarons are left out, and whether the crystal can be so doped or so heated isn't calculated.", "The remaining notes are on the crystal's structure and ground state.", "The gap in r²SCAN+rVV10 is typically 20 to 30% too narrow, by our tests."], "caution": "Some of these results are doubtful; see the notes after them.", "structure": {"cell": {"a": 8.488, "c": 17.841}, "sites": [["Mg", "3a", 0, 0, 0], ["Mg", "6c", 0, 0, 0.1619], ["H", "18f", 0.0038, 0.2934, 0.41], ["C", "18f", 0.0017, 0.1649, 0.4059], ["C", "18f", 0.0022, 0.1653, 0.5938], ["C", "18f", 0.0021, 0.3294, 0.9123], ["O", "18f", 0.0024, 0.2, 0.2197], ["O", "18f", 0.0034, 0.1815, 0.9233]], "relaxed_in": "r²SCAN+rVV10", "starting_structure": "a measured one from the Crystallography Open Database"}, "values": {"net_doping_per_cm3": [1e+18, 1e+19, 1e+20, 1e+21], "seebeck_coefficient_microvolt_per_K": {"300 K": [-745, -547, -348, -142], "600 K": [-780, -581, -382, -180], "900 K": [-799, -600, -402, -200]}, "seebeck_coefficient_with_scattering_by_density_of_states_microvolt_per_K": {"300 K": [-762, -564, -366, -168], "600 K": [-796, -598, -399, -195], "900 K": [-812, -614, -415, -212]}, "seebeck_coefficient_by_axis_microvolt_per_K": {"a": {"300 K": [-747, -548, -349, -144], "600 K": [-773, -575, -376, -170], "900 K": [-787, -588, -389, -185]}, "c": {"300 K": [-740, -541, -342, -139], "600 K": [-802, -604, -406, -211], "900 K": [-834, -635, -437, -238]}}, "conductivity_over_relaxation_time_1e18_per_ohm_m_s": {"300 K": [0.0057, 0.057, 0.57, 5.2], "600 K": [0.0045, 0.045, 0.45, 4.2], "900 K": [0.0038, 0.038, 0.38, 3.5]}, "conductivity_over_relaxation_time_by_axis_1e18_per_ohm_m_s": {"a": {"300 K": [0.0067, 0.067, 0.67, 6.2], "600 K": [0.0053, 0.053, 0.52, 4.8], "900 K": [0.0042, 0.042, 0.42, 3.9]}, "c": {"300 K": [0.0037, 0.037, 0.36, 3.3], "600 K": [0.0031, 0.031, 0.31, 2.9], "900 K": [0.003, 0.03, 0.3, 2.9]}}, "fermi_level_above_the_conduction_band_bottom_eV": {"300 K": [-0.18, -0.12, -0.06, 0.01], "600 K": [-0.39, -0.27, -0.15, -0.02], "900 K": [-0.61, -0.43, -0.25, -0.06]}, "conductivity_mass_in_electron_masses": {"300 K": [4.9, 4.9, 5.0, 5.4], "600 K": [6.2, 6.2, 6.3, 6.7], "900 K": [7.4, 7.4, 7.5, 7.9]}, "seebeck_mass_in_electron_masses": {"300 K": [7.0, 7.0, 6.9, 5.7], "600 K": [4.6, 4.6, 4.5, 4.0], "900 K": [3.5, 3.5, 3.5, 3.2]}, "highest_power_factor_over_relaxation_time_1e10_W_per_m_K2_s": {"300 K": 12, "600 K": 14, "900 K": 14}, "doping_at_that_power_factor_per_cm3": {"300 K": 6e+20, "600 K": 9e+20, "900 K": 1e+21}, "seebeck_coefficient_at_that_power_factor_microvolt_per_K": {"300 K": -192, "600 K": -194, "900 K": -200}, "gap_of_these_bands_eV": 3.54}, "ground_state": {"method": "r²SCAN+rVV10", "program": "dft", "energy_above_hull_meV_per_atom": 174, "magnetic_order": "none"}, "notes_on_the_results": {"notes": ["The bands have a gap of 3.54 eV, against a gap of 3.54 eV without spin–orbit coupling.", "Within 0.3 eV of their bottom, the conduction bands have minima at the zone-boundary point k = (0.5, 0, 0.5) (one valley), at a point near k = (0.55, −0.5, 0.3) (2 valleys, 0.12 eV higher), at a point near k = (0.55, −0.5, 0.3) (2 valleys, 0.12 eV higher) and at a point near k = (0.55, −0.5, 0.3) (2 valleys, 0.12 eV higher). Here k is in the reciprocal axes of the conventional cell. Valleys with a barrier of under 15 meV between them count as one.", "The highest power factor is sought among the dopings of 10¹⁷ to 10²¹ per cm³ that give the coefficient the carriers' own sign, and leave the Fermi level within 0.5 eV of the gap. At 900 K it is still rising at one of those limits.", "The remaining notes are on the crystal's structure and ground state.", "The crystal's relaxation began in space group P-1 with 39 atoms in the primitive cell, and ended within 0.03 Å of the higher symmetry of space group R-3."]}, "run_times": {"this_property": ["r²SCAN single point, 2 runs (39 atoms): 8 s (3×3×3 k-mesh) and 20 s (5×5×5 k-mesh) on 16 vCPUs (AMD EPYC).", "r²SCAN single point with band energies, 3 runs (39 atoms, 3×3×3 k-mesh): from 12 s (bands at 45 k-points) to 18 s (bands at 126 k-points) on 16 vCPUs (AMD EPYC), summing to 46 s.", "r²SCAN+SOC single point with band energies, 3 runs (39 atoms, 3×3×3 k-mesh): from 59 s (bands at 136 k-points) to 2.0 min (bands at 137 k-points) on 16 vCPUs, summing to 4.3 min.", "BoltzTraP2, band interpolation and Boltzmann transport (39 atoms, 20 bands, 300 irreducible k-points): 3 s on 4 vCPUs (AMD EPYC).", "BoltzTraP2, band interpolation and search for valleys (39 atoms, 20 bands, 300 irreducible k-points): 2 s on 4 vCPUs (AMD EPYC).", "Together these used 90 vCPU-minutes."]}}